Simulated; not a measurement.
{"formula": "Sr2GaGe", "space_group": "Amm2", "property": "Bader charges", "method": {"name": "r²SCAN, with Bader's analysis of the density", "program": "our DFT code", "known_error": "In our tests on over 100 crystals, our DFT code's and VASP's mean charges of an element differed by 0.01 e in the median, and by about 0.3 e at most, in perchlorates, where our DFT code's match a calculation with all the electrons."}, "notes": ["A Bader charge is not an oxidation state: in a salt it's usually smaller, and in an alloy it also counts how the atoms share the space.", "Our own script averages the atoms' charges, and gives any maximum of the density on a bond between two like atoms of a non-metal or metalloid to those atoms.", "Electrons between the atoms, as in an electride, count as an atom's unless the density has a maximum there."], "values": {"mean_charges_e": {"Sr": 1.32, "Ga": -1.07, "Ge": -1.56}, "mean_basin_volumes_Å3": {"Sr": 22.3, "Ga": 35.8, "Ge": 39.0}}, "structure": {"cell": {"a": 4.288, "b": 4.718, "c": 11.808}, "sites": [["Sr", "2a", 0, 0, 0], ["Sr", "2b", 0.5, 0, 0.2788], ["Ga", "2a", 0, 0, 0.7025], ["Ge", "2b", 0.5, 0, 0.5718]], "relaxed_in": "r²SCAN", "starting_structure": "a calculated one from the Open Quantum Materials Database"}, "ground_state": {"method": "r²SCAN", "program": "our DFT code", "energy_above_hull_meV_per_atom": 15, "magnetic_order": "none"}, "run_times": {"this_property": ["Our DFT code, r²SCAN single point with Bader charges (4 atoms, 1,760 k-points): 40 s on 4 vCPUs (AMD EPYC)."]}}